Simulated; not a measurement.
{"series": "Guests making the same hops into vacancies of amorphous W₃₉Si₂₃N₃₈, in which only the guest changes", "guest": "B", "host": "amorphous W₃₉Si₂₃N₃₈", "what": "One B atom on a site of W, hopping into a vacancy of that site's element beside it. A real glass needn't diffuse by vacancies, which can close up, above all when it's warm.", "method": "Plane-wave PAW DFT in our DFT code, in neutral cells at the host's own lattice, with a Gaussian smearing of 0.1 eV and no vibrational terms. r²SCAN relaxed the atoms to about 0.025 eV/Å, and ran climbing-image elastic bands to 0.06, at the one k-point (¼, ¼, ¼) and without the program's default test that a top has only one unstable direction. Its energies are single points with a search for lower electronic states, on a shifted 2×2×2 mesh, with a smooth cutoff centred on 510 eV, and are extrapolated to no smearing. PBEsol and RPBE have the same structures, scaled to the host's volume in that functional, with no relaxation or search of their own, so a very low barrier can come out negative. They start from r²SCAN's state, or for a foreign guest from V to Ni afresh, with a moment on it.", "search": "The learned potential PET-MAD-S 1.6 tried 24 random vacancies, each with up to three of its nearest like atoms. 21 stayed open at both ends of a hop with a barrier, and each took its easiest such hop. r²SCAN ran 12 of them for the host's own atom, and these are among those that it confirmed. So they aren't a fair sample of all its sites, and probably favour that atom over a guest. A guest starts from that atom's band. The potential also relaxed three bowed paths for it, and r²SCAN ran the lowest that went another way, if that was about as low. Other neighbours' hops, and the vacancy's way back round the guest, weren't tried.", "definitions": "The substitution energy is that of exchanging a host atom for the guest, with both elements as reservoirs. It and the binding count from any lower state to which the host relaxed once its atom was put back (host_settled_by_eV). A vacancy's formation energy is against its own element too. The binding is positive where the guest makes the vacancy cheaper to form. The barrier is the path's top over its start. The activation over the host's own atom is the guest's barrier, less that atom's on the same hop and less the binding. An element's reference is its crystal, relaxed in each functional: α-rhombohedral B; body-centred cubic W. A rate is (kT/h) exp(−barrier/kT), with that prefactor assumed, for a guest that is already at the start. It ignores the hop back, and so is no rate of diffusion. Neighbours lie within 0.45 Å of the sum of the two covalent radii. Charges and volumes are Bader's, and are null where the program warned of unstable basins at or beside the guest, and for Be, whose charges proved erratic. Moments are Hirshfeld's, and in a host that is otherwise no magnet a small one on the cell alone may be an artefact. atoms_near lists those within 3.6 Å of the guest, by their x, y and z from it in Å. band is at the one k-point, and gives each image's distance of the guest from its start in Å, and its energy in eV. Of the other bands, an unfinished one was usually stopped as too high, so its top is no saddle, and one to no well ends under 0.05 eV below its top. band's_warnings are the program's own codes. estimated_change_at_a_relaxed_volume_eV comes from the pressures and the bulk modulus, and isn't included in any value.", "lab_check": "This sort of host hasn't been checked. In metallic glasses, changes between guests in the main method's mean activation over the host's own atom missed those in measured activation energies of diffusion by 105% of their size.", "known_errors": "Sites differ, and one guest's barriers in one host scatter by a median 60% of their mean. A missed path leaves a barrier too high. Twice as many bowed paths from another seed moved 48 barriers by a mean of 0.000 eV (0.0% of their mean size). Going from the one k-point to the mesh moved 1309 barriers of voids and vacancies by a mean of 0.05 eV (5% of their mean size), and a 3×3×3 mesh then moved 16 voids' barriers by a mean of 0.02 eV (1% of their mean size). VASP's r²SCAN, on the same structures, differed from 23 barriers by a mean of 0.005 eV (0.5% of their mean size). The test of a top's order left 13 voids' barriers unchanged, 12 of them in metallic glasses. Three more, in trial cells of nitrides, gave no comparison, as the repeat found a lower start. No larger cell was tried.", "the_host": {"cells": "3 periodic cells with no surface, chosen from four or five for a low energy and no strong Bragg peak, though so small a cell can be partly ordered or demixed. Learned potentials quenched them from the melt (NEP89, under 1 GPa, at about 7 and 30 K/ps), with springs to keep hot anions from pairing. The learned PET-MAD-S 1.6 annealed each briefly and kept whichever of 330 or more local disturbances, swaps of unlike atoms among them, lowered it, and r²SCAN relaxed it to about zero stress. Such a glass can still settle further, and a deposited film can be more porous, less pure or crystalline.", "atoms_in_a_cell": {"N": 43, "Si": 26, "W": 43}, "in_r²SCAN_without_spin": {"density_g_cm3": 10.99, "one_cell's_rough_bulk_modulus_GPa": 190, "states_at_the_Fermi_level_per_eV_and_atom": 0.27, "mean_Bader_charges_e": {"N": -1.89, "Si": 1.61, "W": 0.91}}}, "over_the_hops": {"on_W_sites": {"substitution_energy_eV": {"count": 4, "mean": {"r²SCAN": 0.58, "PBEsol": 0.71, "RPBE": 0.47}, "r²SCAN's_range": [-0.3, 1.83], "r²SCAN's_standard_error": 0.48, "methods'_agreement_beyond_0.05_eV": {"on_each_member's_sign": {"agree": 3, "disagree": 0, "too_close_to_tell": 1}, "on_each_pair's_order": {"agree": 6, "disagree": 0}}}, "binding_to_the_vacancy_eV": {"count": 1, "mean": {"r²SCAN": 0.15, "PBEsol": 0.1, "RPBE": 0.23}, "methods'_agreement_beyond_0.05_eV": {"on_each_member's_sign": {"agree": 1, "disagree": 0}}}, "barrier_eV": {"count": 3, "mean": {"r²SCAN": 1.2, "PBEsol": 1.1, "RPBE": 1.14}, "r²SCAN's_range": [0.85, 1.37], "r²SCAN's_standard_error": 0.17, "methods'_agreement_beyond_0.05_eV": {"on_each_member's_sign": {"agree": 3, "disagree": 0}, "on_each_pair's_order": {"agree": 2, "disagree": 0, "too_close_to_tell": 1}}}, "activation_over_the_host's_own_atom_eV": {"count": 1, "mean": {"r²SCAN": -0.19, "PBEsol": -0.25, "RPBE": -0.18}, "methods'_agreement_beyond_0.05_eV": {"on_each_member's_sign": {"agree": 1, "disagree": 0}}}}}, "hops": [{"hop": 1, "cell": 1, "between_sites_of": "W", "no_binding": "The guest's places with and without the vacancy are 1.0 Å apart, so the difference between two sites might count as binding.", "doubts": ["At the start, the guest lies over 1 Å from its place in the hop of the host's own atom.", "Some of these results are doubtful; see the notes after them."], "barrier_eV": {"r²SCAN": 0.85, "PBEsol": 0.81, "RPBE": 0.86}, "end_over_start_eV": {"r²SCAN": 0.17, "PBEsol": 0.18, "RPBE": 0.16}, "substitution_energy_eV": {"r²SCAN": -0.02, "PBEsol": 0.0, "RPBE": -0.15}, "barrier_of_the_host's_own_atom_eV": {"r²SCAN": 1.34, "PBEsol": 1.42, "RPBE": 1.16}, "vacancy's_formation_energy_with_no_guest_eV": {"PBEsol": 0.91, "RPBE": 0.62}, "log10_of_the_hop's_rate_per_s": {"100 °C": {"r²SCAN": 1.4, "PBEsol": 2.0, "RPBE": 1.2, "spread": 0.8}, "400 °C": {"r²SCAN": 6.8, "PBEsol": 7.1, "RPBE": 6.7, "spread": 0.4}}, "in_r²SCAN": {"with_no_vacancy": {"distance_from_the_site_Å": 1.0, "neighbours": {"N": {"count": 1, "shortest_Å": 1.44, "mean_Å": 1.44}, "W": {"count": 5, "shortest_Å": 2.25, "mean_Å": 2.4}}, "charge_e": 0.22, "volume_Å³": 8.2, "moment_μB": 0.0}, "at_the_start": {"neighbours": {"N": {"count": 1, "shortest_Å": 1.49, "mean_Å": 1.49}, "W": {"count": 4, "shortest_Å": 2.21, "mean_Å": 2.3}}, "charge_e": 0.29, "volume_Å³": 8.5, "moment_μB": 0.0, "atoms_near": "N -1.02 1.06 -0.25; W -2.07 -0.77 0.13; W 2.00 -0.56 0.82; W -0.32 -0.90 2.11; W 0.17 -2.41 -0.13; N 1.29 0.84 2.22; Si 2.39 1.16 -0.83; N 1.05 -2.20 -1.95; W -2.32 1.76 1.29; W -1.47 2.67 -1.32; N -2.62 -0.84 -1.95; N -0.04 -2.88 2.10"}, "at_the_top": {"neighbours": {"N": {"count": 1, "shortest_Å": 1.41, "mean_Å": 1.41}, "Si": {"count": 1, "shortest_Å": 2.12, "mean_Å": 2.12}, "W": {"count": 2, "shortest_Å": 2.46, "mean_Å": 2.64}}, "charge_e": 0.56, "volume_Å³": 9.3, "moment_μB": 0.0, "atoms_near": "N -1.32 0.45 0.21; Si 2.06 0.41 -0.31; W 1.61 -1.33 1.30; N 0.74 0.01 2.69; W -2.34 -1.45 0.63; W 1.00 2.03 -1.87; W -1.96 2.14 -0.75; Si -0.67 0.52 -2.93; W -0.69 -1.64 2.59; W -0.24 -3.21 0.45; N 0.55 -2.92 -1.37; Si 0.04 3.33 -0.06; W -2.78 1.03 1.75"}, "moving_most_across_the_top": "the guest", "at_the_end": {"neighbours": {"N": {"count": 1, "shortest_Å": 1.41, "mean_Å": 1.41}, "Si": {"count": 1, "shortest_Å": 2.28, "mean_Å": 2.28}, "W": {"count": 2, "shortest_Å": 2.13, "mean_Å": 2.26}}, "charge_e": 0.46, "volume_Å³": 8.6, "moment_μB": 0.0}, "jump_Å": 1.83, "neighbours_left_behind": 4, "other_atoms_that_moved_over_1_Å": [], "band": [[0.0, 0.0], [0.2, 0.13], [0.6, 0.55], [1.0, 0.82], [1.3, 0.62], [1.7, 0.23], [1.8, 0.11]], "other_bands'_tops_eV": ["0.82"], "moved_with_spin": false, "rise_in_the_cell's_pressure_from_start_to_top_GPa": -0.62, "estimated_change_at_a_relaxed_volume_eV": {"barrier": -0.03}}, "notes_on_the_results": {"doubts": ["At the end, the guest lies over 1 Å from its place in the hop of the host's own atom."]}}, {"hop": 2, "cell": 1, "between_sites_of": "W", "left_the_site": "With no vacancy beside it, the guest slid 1.4 Å off the site.", "doubts": ["At the start, the guest lies over 1 Å from its place in the hop of the host's own atom.", "Some of these results are doubtful; see the notes after them."], "barrier_eV": {"r²SCAN": 1.37, "PBEsol": 1.13, "RPBE": 1.27}, "end_over_start_eV": {"r²SCAN": 0.14, "PBEsol": 0.17, "RPBE": 0.16}, "substitution_energy_eV": {"r²SCAN": -0.3, "PBEsol": -0.14, "RPBE": -0.4}, "binding_to_the_vacancy_eV": {"r²SCAN": 0.15, "PBEsol": 0.1, "RPBE": 0.23}, "activation_over_the_host's_own_atom_eV": {"r²SCAN": -0.19, "PBEsol": -0.25, "RPBE": -0.18}, "barrier_of_the_host's_own_atom_eV": {"r²SCAN": 1.41, "PBEsol": 1.29, "RPBE": 1.21}, "log10_of_the_hop's_rate_per_s": {"100 °C": {"r²SCAN": -5.6, "PBEsol": -2.4, "RPBE": -4.2, "spread": 3.2}, "400 °C": {"r²SCAN": 2.9, "PBEsol": 4.7, "RPBE": 3.7, "spread": 1.8}}, "in_r²SCAN": {"with_no_vacancy": {"distance_from_the_site_Å": 1.4, "neighbours": {"N": {"count": 1, "shortest_Å": 1.44, "mean_Å": 1.44}, "W": {"count": 4, "shortest_Å": 2.14, "mean_Å": 2.33}}, "charge_e": 0.34, "volume_Å³": 8.0, "moment_μB": 0.0, "cell's_moment_μB": 0.6}, "at_the_start": {"neighbours": {"N": {"count": 1, "shortest_Å": 1.41, "mean_Å": 1.41}, "W": {"count": 4, "shortest_Å": 2.17, "mean_Å": 2.37}}, "charge_e": 0.39, "volume_Å³": 7.9, "moment_μB": 0.0, "atoms_near": "N 0.78 0.32 1.13; W -1.52 0.70 -1.39; W -0.44 -2.06 -0.65; W 1.91 -1.10 0.51; Si 0.86 1.84 -1.33; W 1.05 -0.34 -2.60; N -2.59 1.31 0.37; N -1.45 -1.16 -2.29; N -0.37 -2.88 1.29; W 2.44 1.46 1.63; N 1.54 -3.00 -0.61"}, "at_the_top": {"neighbours": {"N": {"count": 2, "shortest_Å": 1.39, "mean_Å": 1.67}, "W": {"count": 3, "shortest_Å": 2.12, "mean_Å": 2.41}}, "charge_e": 0.84, "volume_Å³": 7.4, "moment_μB": 0.0, "atoms_near": "N 0.95 0.90 0.46; N -0.15 -1.82 0.69; W -0.20 -1.47 -1.51; W 2.12 -0.32 -0.61; W -1.25 1.52 -2.09; Si 1.45 -1.95 1.57; Si -1.78 -2.35 0.66; N -2.39 -1.72 -0.88; N -2.34 2.10 -0.32; N -1.02 -0.32 -3.03; N 1.77 -2.33 -1.42; Si -2.56 0.38 2.14; Si 1.16 2.53 -1.99; W 2.54 2.13 0.86; W 1.17 0.39 -3.36; N -2.57 -1.42 2.07"}, "moving_most_across_the_top": "the guest", "at_the_end": {"neighbours": {"N": {"count": 1, "shortest_Å": 1.35, "mean_Å": 1.35}, "Si": {"count": 1, "shortest_Å": 2.23, "mean_Å": 2.23}, "W": {"count": 2, "shortest_Å": 2.17, "mean_Å": 2.34}}, "charge_e": 0.69, "volume_Å³": 8.7, "moment_μB": 0.0}, "jump_Å": 2.47, "neighbours_left_behind": 4, "other_atoms_that_moved_over_1_Å": [], "band": [[0.0, 0.0], [0.4, 0.29], [1.1, 1.39], [1.4, 1.11], [1.6, 0.87], [1.8, 1.27], [2.1, 1.06], [2.3, 0.65], [2.3], [2.4, 0.7], [2.5, 0.12]], "other_bands'_tops_eV": ["1.89"], "moved_with_spin": false, "rise_in_the_cell's_pressure_from_start_to_top_GPa": -0.07, "estimated_change_at_a_relaxed_volume_eV": {"barrier": 0.0}}, "notes_on_the_results": {"doubts": ["At the end, the guest lies over 1 Å from its place in the hop of the host's own atom."]}}, {"hop": 3, "cell": 2, "between_sites_of": "W", "no_binding": "The guest's places with and without the vacancy are 2.1 Å apart, so the difference between two sites would count as binding.", "doubts": ["At the start, the guest lies over 1 Å from its place in the hop of the host's own atom.", "Some of these results are doubtful; see the notes after them."], "barrier_eV": {"r²SCAN": 1.36, "PBEsol": 1.37, "RPBE": 1.28}, "end_over_start_eV": {"r²SCAN": -0.51, "PBEsol": -0.63, "RPBE": -0.46}, "substitution_energy_eV": {"r²SCAN": 1.83, "PBEsol": 2.08, "RPBE": 1.7}, "barrier_of_the_host's_own_atom_eV": {"r²SCAN": 0.93, "PBEsol": 0.76, "RPBE": 0.6}, "vacancy's_formation_energy_with_no_guest_eV": {"r²SCAN": 1.03, "PBEsol": 1.45, "RPBE": 1.05}, "log10_of_the_hop's_rate_per_s": {"100 °C": {"r²SCAN": -5.5, "PBEsol": -5.6, "RPBE": -4.4, "spread": 1.2}, "400 °C": {"r²SCAN": 2.9, "PBEsol": 2.9, "RPBE": 3.6, "spread": 0.7}}, "in_r²SCAN": {"with_no_vacancy": {"distance_from_the_site_Å": 1.0, "neighbours": {"N": {"count": 1, "shortest_Å": 1.58, "mean_Å": 1.58}, "Si": {"count": 1, "shortest_Å": 1.99, "mean_Å": 1.99}, "W": {"count": 3, "shortest_Å": 2.17, "mean_Å": 2.35}}, "charge_e": -0.34, "volume_Å³": 10.7, "moment_μB": 0.0}, "at_the_start": {"neighbours": {"N": {"count": 1, "shortest_Å": 1.51, "mean_Å": 1.51}, "Si": {"count": 1, "shortest_Å": 2.13, "mean_Å": 2.13}, "W": {"count": 4, "shortest_Å": 2.31, "mean_Å": 2.42}}, "charge_e": 0.02, "volume_Å³": 9.4, "moment_μB": 0.0}, "at_the_top": {"neighbours": {"Si": {"count": 1, "shortest_Å": 1.95, "mean_Å": 1.95}, "W": {"count": 3, "shortest_Å": 2.12, "mean_Å": 2.19}}, "charge_e": -1.06, "volume_Å³": 13.6, "moment_μB": 0.0}, "moving_most_across_the_top": "the guest", "at_the_end": {"neighbours": {"N": {"count": 1, "shortest_Å": 1.45, "mean_Å": 1.45}, "W": {"count": 5, "shortest_Å": 2.3, "mean_Å": 2.48}}, "charge_e": 0.27, "volume_Å³": 8.3, "moment_μB": 0.0}, "jump_Å": 3.7, "neighbours_left_behind": 6, "other_atoms_that_moved_over_1_Å": [], "band": [[0.0, 0.0], [0.6, 0.6], [0.9, 0.56], [1.5], [2.2, 1.3], [2.6, 0.36], [2.6, 0.73], [3.0, 0.7], [3.2, 0.27], [3.3, 0.07], [3.7, -0.63]], "other_bands'_tops_eV": ["1.33"], "moved_with_spin": false, "rise_in_the_cell's_pressure_from_start_to_top_GPa": 0.21, "estimated_change_at_a_relaxed_volume_eV": {"barrier": 0.0}}, "notes_on_the_results": {"doubts": ["At the end, the guest lies over 1 Å from its place in the hop of the host's own atom."]}}, {"hop": 4, "cell": 3, "between_sites_of": "W", "no_barrier": "From both sites the guest relaxed to within 1 Å of one place, so it makes no hop between them.", "no_binding": "The guest's places with and without the vacancy are 1.1 Å apart, so the difference between two sites might count as binding.", "doubts": ["At the start, the guest lies over 1 Å from its place in the hop of the host's own atom."], "substitution_energy_eV": {"r²SCAN": 0.81, "PBEsol": 0.89}, "barrier_of_the_host's_own_atom_eV": {"r²SCAN": 2.19, "PBEsol": 2.25, "RPBE": 2.16}, "in_r²SCAN": {"with_no_vacancy": {"distance_from_the_site_Å": 0.8, "neighbours": {"N": {"count": 1, "shortest_Å": 1.52, "mean_Å": 1.52}, "Si": {"count": 1, "shortest_Å": 2.24, "mean_Å": 2.24}, "W": {"count": 5, "shortest_Å": 2.34, "mean_Å": 2.57}}, "charge_e": 0.18, "volume_Å³": 8.1, "moment_μB": 0.0}, "at_the_start": {"neighbours": {"N": {"count": 1, "shortest_Å": 1.41, "mean_Å": 1.41}, "Si": {"count": 1, "shortest_Å": 2.09, "mean_Å": 2.09}, "W": {"count": 2, "shortest_Å": 2.22, "mean_Å": 2.24}}, "charge_e": 0.23, "volume_Å³": 8.7, "moment_μB": 0.0, "atoms_near": "N -1.11 0.32 0.81; Si 0.01 -1.65 -1.28; W 2.13 0.58 -0.23; W 0.40 1.25 1.84; Si 0.63 0.68 -2.31; N 2.24 -1.66 0.60; Si -2.76 -0.23 0.91; N -1.71 -1.75 -1.61; Si 1.00 3.11 -0.85; W -1.51 3.22 -0.27"}}}], "run_times": ["r²SCAN relaxations and elastic bands in our DFT code, for a hop into a vacancy, 4 runs (111 atoms): 34 to 45 s each on one H200.", "searches for lower electronic states, and single points in r²SCAN, PBEsol and RPBE, in our DFT code, 6 runs (111 to 112 atoms): 32 to 93 s each on one H200.", "a search for paths on the learned potential PET-MAD-S 1.6, 4 runs (111 atoms): 600 to 1,052 s each on 4 vCPUs (AMD EPYC).", "r²SCAN relaxations and elastic bands in our DFT code, for a hop into a vacancy, 4 runs (111 atoms): 28 to 99 s each on one H100.", "searches for lower electronic states, and single points in r²SCAN, PBEsol and RPBE, in our DFT code, 9 runs (111 to 112 atoms): 30 to 114 s each on one H100.", "r²SCAN relaxations in our DFT code, of a guest on the host's site, 4 runs (112 atoms): 168 to 219 s each on 8 vCPUs (AMD EPYC 9755).", "r²SCAN relaxation of an element's crystal in our DFT code, 2 runs (1 to 12 atoms): 8 to 9 s each on 8 vCPUs (AMD EPYC).", "PBEsol relaxation of an element's crystal in our DFT code, 2 runs (1 to 12 atoms): 7 s each on 8 vCPUs (AMD EPYC).", "RPBE relaxation of an element's crystal in our DFT code, 2 runs (1 to 12 atoms): 7 to 8 s each on 8 vCPUs (AMD EPYC)."]}